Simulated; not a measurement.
{"formula": "NbFe3Ni12", "space_group": "P4/mmm", "property": "orbital make-up of the electronic states", "method": {"name": "r²SCAN, with Löwdin's projections of the states", "program": "our DFT code", "known_error": "In our tests on 61 crystals, our DFT code and VASP agreed within 0.05 eV on a centre and 1 point on a share nine times in ten, but another choice of orbitals often changes a share by 10 to 60% of itself, and typically moves a centre by 0.1 eV, or by 0.3 for an early metal's d and 0.7 for a metal's p."}, "notes": ["Our DFT code projects the states on free atoms' orbitals, made orthogonal by Löwdin's method, and our own script averages over energy, so counts and shares are approximate.", "A shell's centre is the mean energy of the middle 80% of its filled states, over all its element's atoms, and its marks are the means around their 10% and 90% points. Its count includes its share of the bonds, so a formally empty shell has one too.", "Energies are from the Fermi level, and states are counted down to −12 eV, or −17 for Nb 4d. A shell may have gaps between its marks, so its centre is a mean and needn't be a level. Weight in a distant band can pull a mark far out, and the centre too.", "Densities of states are of both spins, and are converged to about 5%, except beside narrow peaks and in dips. Those at the Fermi level are averaged over about 0.1 eV, so beside a steep edge they take in its tail.", "The rest of the states lies in shells that aren't named, such as most elements' outer s, or in no orbital, as between the atoms. Most metals' empty p shells aren't projected on, so their neighbours' counts and shares take in part of that weight.", "The remaining notes are on the crystal's structure and ground state.", "r²SCAN puts the magnetic metals Cr, Fe and Co too low in energy beside many of their compounds, so one that has been made can seem unstable, most of all where that element is among its competing phases.", "r²SCAN can give a metal moments that are too large, or that the real one lacks, and can choose the wrong order."], "caution": "The crystal's structure or ground state is in some doubt; see the notes after the results.", "values": {"filled_shells": {"Nb 4d": {"electrons_per_atom": 4.4, "centre_eV": -3.68, "lower_mark_eV": -5.5, "upper_mark_eV": -1.2}, "Fe 3d": {"electrons_per_atom": 6.5, "centre_eV": -3.88, "lower_mark_eV": -5.6, "upper_mark_eV": -1.5}, "Ni 3d": {"electrons_per_atom": 8.8, "centre_eV": -2.44, "lower_mark_eV": -4.3, "upper_mark_eV": -1.0}}, "states_at_the_fermi_level_per_eV_per_atom": 0.56, "mean_states_per_eV_per_atom_in_ranges_from_the_fermi_level": {"−1.5 to 0 eV": 1.19, "−0.3 to 0 eV": 0.51, "0 to 0.3 eV": 0.48, "0 to 1.5 eV": 0.96}, "shares_at_the_fermi_level_percent": {"Ni 3d": 76, "Fe 3d": 10, "Nb 4d": 4, "the rest": 11}, "states_at_the_fermi_level_per_eV_per_atom_of_its_element": {"Nb 4d": 0.35, "Fe 3d": 0.29, "Ni 3d": 0.56}}, "structure": {"cell": {"a": 3.553, "c": 14.15}, "sites": [["Nb", "1a", 0, 0, 0], ["Fe", "1b", 0, 0, 0.5], ["Fe", "2g", 0, 0, 0.2565], ["Ni", "1c", 0.5, 0.5, 0], ["Ni", "1d", 0.5, 0.5, 0.5], ["Ni", "2h", 0.5, 0.5, 0.2537], ["Ni", "4i", 0, 0.5, 0.1308], ["Ni", "4i", 0, 0.5, 0.3772]], "relaxed_in": "r²SCAN", "starting_structure": "a calculated one from the Alexandria database"}, "ground_state": {"method": "r²SCAN", "program": "our DFT code", "energy_above_hull_meV_per_atom": 23, "magnetic_order": "antiferromagnetic", "kind_of_order_is_decided_in_this_method": false}, "notes_on_the_results": {"notes": ["Within 1.5 eV of the Fermi level the density of states, per eV and atom and averaged over about 0.1 eV, is highest (2.93) at the lower end of that range. Within 1.5 eV of the Fermi level it is lowest (0.41) at −0.35 eV.", "The remaining notes are on the crystal's structure and ground state.", "The magnetic order is undecided, since the lowest states are too close to rank with confidence."]}, "run_times": {"this_property": ["Our DFT code, r²SCAN single point with density of states (32 atoms, 300 k-points, 1,083-point k-mesh for the density of states, spin-polarised): 4.3 min on 16 vCPUs (Intel Xeon)."]}}